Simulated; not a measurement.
{"about": "The threshold displacement energy is the least kinetic energy that one atom of a crystal has to be given for a defect to be left behind. It decides which ions and electrons damage the crystal in plasma etching, ion implantation and electron microscopy, and it depends strongly on the direction of the kick.", "case": "Al, bonded to 4 N, in AlN (wurtzite structure), kicked in one direction (random direction 3, along [−0.73 1 −0.27 −0.28], 43° from pointing at a bonded neighbour)", "series": ["Displacing Al, bonded to 4 N, in AlN (wurtzite structure), as the kick's direction (indexed in hexagonal axes) changes", "Displacing an atom A, bonded to 4 X, in crystals AX of the wurtzite structure, with the kick's direction fixed (random direction 3, along [−0.73 1 −0.27 −0.28], 43° from pointing at a bonded neighbour), as the crystal changes"], "method": "Born–Oppenheimer molecular dynamics in r²SCAN, in VASP (plane waves to 400 eV, the PAW files Al_GW, N_GW_new, the Γ point alone, no spin, and Gaussian smearing of 0.1 eV), in a cell of 192 atoms at the lattice constants of r²SCAN. One atom of the relaxed crystal is given the kick, and our own velocity Verlet integrator moves the atoms on VASP's forces. Friction on the half of the atoms that lie farthest from the kick stands in for the rest of the crystal. A trajectory ends once every atom is back on a site of its own element, though not necessarily its first one, or once the damage has stopped changing. What is left is then relaxed, and counts as damage if an atom is still out of place and the cell lies over 0.5 eV above the perfect one. The kick is raised in strides of 20%, or more while no atom gets far, and the first stride that leaves damage is halved. Where an atom first went over 1.8 bonds and came back, at under two thirds of the threshold, the kicks 9.5% on either side are tried too.", "limits": "The nuclei are classical and start at rest, with no thermal or zero-point motion, which would blur the threshold. The electrons stay in their lowest state without spin, so excited states and doping play no part. The cell as a whole is neutral, though a vacancy and an interstitial in it can take opposite charges. Damage counts as lasting if it's still there at the end, however small the barrier to its healing, so much of it may not survive at room temperature. A stronger kick doesn't always leave more damage, and a narrow window of damage can be missed between the kicks that were tried, or below them.", "tests_of_the_method": "The cell's size, the friction and the rules for ending a trajectory were tested without DFT, on 180 thresholds in eight classical models of Si, diamond, SiC, GaN, CdTe, quartz and MgO, against longer runs in cells of about 4,000 atoms with no friction, and with the damage relaxed in both. Of the thresholds for any damage, 60% were the same and 86% within 20%, but 8% differed by over a factor of 1.5, and those for a vacancy and an interstitial did about as well. In the same models a search in steps of 9.5% found a lower window of damage in a tenth of the cases, a median 30% lower. The PAW files' errors at short range are from two free atoms' energy in r²SCAN, in VASP at 400 eV, less that with all electrons, in PySCF. Of 24 relaxed vacancy–interstitial pairs that were drawn at random (in Al2O3, AlN, GaAs, Ge, MgO, Si3N4, SiC, SiGe, SiO2), and run for 0.5 ps at about 250 K, 24 lasted. ", "lab_check": "In tetrahedral semiconductors this method passed its check against measurements. It sets r²SCAN's least threshold for a vacancy and an interstitial, over 10 to 16 directions, against one study's least threshold for each atom, as measured by irradiation with electrons: Si in Si, 10.4 against 12.9 eV (−19%, Loferski and Rappaport, Phys. Rev. 111, 432 (1958)); Ge in Ge, 9.52 against 14.5 eV (−34%, Loferski and Rappaport, Phys. Rev. 111, 432 (1958)); C in diamond, 31.1 against 35 eV (−11%, Phys. Rev. B 14, 3690 (1976)); C in SiC (3C), 18 against 21 eV (−14%, Limoge, C. R. Physique 9, 370 (2008)); As in GaAs, 10.4 against 10 eV (+4%, Barry et al., IEEE Trans. Nucl. Sci. 37, 1726 (1990)); P in InP, 10.4 against 8 eV (+30%, Massarani and Bourgoin, Phys. Rev. B 34, 2470 (1986)); Ga in GaN, 23.7 against 19 eV (+25%, IEEE Trans. Nucl. Sci. (2002)). The median error is 19%, against a pass mark of 25%. Of the 13 pairs whose measured values differ by a factor of 1.5 or more, 11 are in the right order, against a mark of 80%, and the error in their log ratios is 32% of those ratios' size, against a mark of 50%. Our rule for an empty site was changed after InP's first results had been seen. That is 7 of the 14 atoms that were planned, and the rest were left out for their cost and their little use in chips. Indium in InP wasn't among them, as its two measurements disagree (3 to 4 eV, and 6.7), but our 10.4 eV is at least 55% over both, and with 6.7 the pairs' order would just miss its mark. Our damage may be among any element and has to last only a picosecond or less, whereas a measurement is put down to one element, and sees only defects that last far longer.", "crystal_in_r²SCAN": {"name": "AlN (wurtzite structure)", "axes_in_which_directions_are_indexed_Å": {"a": [3.103, 0.0, 0.0], "b": [-1.552, 2.687, 0.0], "c": [0.0, 0.0, 4.976]}, "volume_per_atom_Å³": 10.37, "masses_Da": {"Al": 26.98, "N": 14.01}, "shortest_distance_between_the_supercell's_images_Å": 13.6, "the_struck_atom's_bonds_Å": {"N": [1.89, 1.89, 1.89, 1.9]}, "the_struck_atom's_Bader_charge": 2.4, "mean_Bader_charges": {"Al": 2.4, "N": -2.4}}, "direction": {"name": "random direction 3, along [−0.73 1 −0.27 −0.28], 43° from pointing at a bonded neighbour", "unit_vector": [-0.681, 0.678, -0.276], "atoms_near_its_line": [{"element": "N", "ahead_Å": 0.61, "aside_Å": 1.78}, {"element": "N", "ahead_Å": 1.38, "aside_Å": 1.29}, {"element": "Al", "ahead_Å": 2.88, "aside_Å": 1.16}, {"element": "N", "ahead_Å": 3.49, "aside_Å": 1.0}, {"element": "Al", "ahead_Å": 4.02, "aside_Å": 1.71}]}, "threshold_displacement_energy_in_r²SCAN": {"for_any_lasting_damage": {"eV": 84.8, "between_eV": [81.0, 88.7]}, "for_a_vacancy_and_an_interstitial": {"eV": 84.8, "between_eV": [81.0, 88.7]}, "about": "Each is the middle of the two kicks that it lies between. The second needs an empty site: one that is left over when as many sites as possible are each given an atom of their own, within 0.8 of their shortest bond, or 0.65 for an atom of another element that has a nearer site. The second is usually sought up to three times the first, or 153 eV. The first also counts switched bonds and swapped atoms, if they cost over 0.5 eV. Either counts damage among any of the crystal's elements, and not only the struck one."}, "kicks_tried_in_r²SCAN": [{"kick_eV": 11.9, "outcome": "no damage: the crystal healed", "farthest_move_of_the_struck_atom_Å": 1.58, "most_kinetic_energy_of_another_atom_eV": 1.9, "fs": 112, "steps": 42, "drift_in_energy_as_percent_of_the_kick": 1.5}, {"kick_eV": 14.3, "outcome": "no damage: the crystal healed", "farthest_move_of_the_struck_atom_Å": 1.76, "most_kinetic_energy_of_another_atom_eV": 2.1, "fs": 116, "steps": 45, "drift_in_energy_as_percent_of_the_kick": 1.1}, {"kick_eV": 17.2, "outcome": "no damage: the crystal healed", "farthest_move_of_the_struck_atom_Å": 1.91, "most_kinetic_energy_of_another_atom_eV": 2.6, "fs": 137, "steps": 57, "drift_in_energy_as_percent_of_the_kick": 1.5}, {"kick_eV": 20.6, "outcome": "no damage: the crystal healed", "farthest_move_of_the_struck_atom_Å": 2.05, "most_kinetic_energy_of_another_atom_eV": 2.8, "fs": 126, "steps": 59, "drift_in_energy_as_percent_of_the_kick": 1.0}, {"kick_eV": 24.8, "outcome": "no damage: the crystal healed", "farthest_move_of_the_struck_atom_Å": 2.19, "most_kinetic_energy_of_another_atom_eV": 2.9, "fs": 129, "steps": 63, "drift_in_energy_as_percent_of_the_kick": 0.6}, {"kick_eV": 29.7, "outcome": "no damage: the crystal healed", "farthest_move_of_the_struck_atom_Å": 2.41, "most_kinetic_energy_of_another_atom_eV": 4.4, "fs": 132, "steps": 67, "drift_in_energy_as_percent_of_the_kick": 0.6}, {"kick_eV": 35.7, "outcome": "no damage: the crystal healed", "farthest_move_of_the_struck_atom_Å": 2.61, "most_kinetic_energy_of_another_atom_eV": 6.6, "fs": 146, "steps": 82, "drift_in_energy_as_percent_of_the_kick": 0.7}, {"kick_eV": 42.8, "outcome": "no damage: the crystal healed", "farthest_move_of_the_struck_atom_Å": 2.76, "most_kinetic_energy_of_another_atom_eV": 9.3, "fs": 160, "steps": 90, "drift_in_energy_as_percent_of_the_kick": 0.8}, {"kick_eV": 51.4, "outcome": "no damage: the crystal healed", "farthest_move_of_the_struck_atom_Å": 2.91, "most_kinetic_energy_of_another_atom_eV": 12.7, "fs": 184, "steps": 102, "drift_in_energy_as_percent_of_the_kick": 0.8}, {"kick_eV": 61.6, "outcome": "no damage: the crystal healed", "farthest_move_of_the_struck_atom_Å": 3.11, "most_kinetic_energy_of_another_atom_eV": 16.5, "fs": 223, "steps": 128, "drift_in_energy_as_percent_of_the_kick": 0.5}, {"kick_eV": 74.0, "outcome": "no damage: the crystal healed, after 2 Al atoms had changed places", "farthest_move_of_the_struck_atom_Å": 3.87, "most_kinetic_energy_of_another_atom_eV": 21.0, "fs": 251, "steps": 145, "drift_in_energy_as_percent_of_the_kick": 0.2}, {"kick_eV": 81.0, "outcome": "no damage: the crystal healed, after 2 Al atoms had changed places", "farthest_move_of_the_struck_atom_Å": 3.96, "most_kinetic_energy_of_another_atom_eV": 23.5, "fs": 343, "steps": 196, "drift_in_energy_as_percent_of_the_kick": 0.1}, {"kick_eV": 88.7, "outcome": "damage (empty sites: 1 Al; atoms between sites or sharing one: 3 Al)", "farthest_move_of_the_struck_atom_Å": 4.08, "most_kinetic_energy_of_another_atom_eV": 25.9, "stored_energy_eV": 7.54, "fs": 461, "steps": 227, "drift_in_energy_as_percent_of_the_kick": 0.3}], "course_of_the_weakest_damaging_kick_in_r²SCAN": {"kick_eV": 88.7, "columns": ["fs", "the struck atom's distance from its site, Å", "its kinetic energy, eV", "the cell's potential energy, eV"], "rows": [[3.13, 0.78, 82.15, 6.38], [4.96, 1.21, 75.71, 11.56], [7.36, 1.76, 68.98, 15.89], [10.92, 2.49, 48.89, 31.73], [16.32, 3.16, 17.19, 33.14], [24.09, 3.65, 3.53, 34.42], [36.65, 3.91, 1.53, 48.47], [54.96, 4.07, 0.44, 61.71], [80.21, 3.93, 0.18, 60.56], [120.4, 3.5, 0.35, 47.92], [181.3, 3.41, 0.47, 43.1], [270.39, 3.32, 0.1, 31.04], [405.9, 3.22, 0.09, 23.66]], "highest_potential_energy": {"eV": 64.79, "as_percent_of_the_kick": 73, "fs": 63.9, "the_struck_atom's_distance_from_its_site_Å": 4.07}, "most_kinetic_energy_of_another_atom": {"element": "N", "eV": 25.91, "fs": 15.1}, "closest_approaches_Å": {"Al–Al": 1.53, "Al–N": 1.12, "N–N": 1.35}, "error_of_the_PAW_files_for_two_free_atoms_that_close_as_percent_of_the_kick": {"Al–Al": 0.0, "Al–N": 0.2, "N–N": 0.0}}, "what_it_leaves_in_r²SCAN": {"kick_eV": 88.7, "the_struck_atom_ends": "on another site of its own element, 3.2 Å from its start", "empty_sites": [{"element": "Al", "from_the_struck_atom's_site_Å": 0.0}], "atoms_out_of_place": 3, "those_atoms": [{"atom": "another Al (number 4)", "moved_Å": 2.37, "nearest_site": "Al", "from_that_site_Å": 1.11, "from_the_nearest_empty_site_or_its_periodic_image_Å": 2.2, "neighbours_Å": [["N", 1.82], ["N", 1.85], ["N", 1.89], ["N", 1.94], ["Al", 2.46], ["Al", 2.53], ["Al", 2.61]]}, {"atom": "another Al (number 117)", "moved_Å": 1.87, "nearest_site": "Al", "from_that_site_Å": 1.87, "from_the_nearest_empty_site_or_its_periodic_image_Å": 3.68, "neighbours_Å": [["N", 1.86], ["N", 1.89], ["N", 1.9], ["N", 2.22], ["Al", 2.41], ["Al", 2.51]]}, {"atom": "another Al (number 69)", "moved_Å": 1.11, "nearest_site": "Al", "from_that_site_Å": 1.11, "from_the_nearest_empty_site_or_its_periodic_image_Å": 2.21, "neighbours_Å": [["N", 1.82], ["N", 1.85], ["N", 1.89], ["N", 1.94], ["Al", 2.46], ["Al", 2.53], ["Al", 2.61]]}], "atoms_that_took_a_like_atom's_site": 1, "stored_energy_eV": 7.54, "stored_as_percent_of_the_kick": 9}, "energies_by_method": {"about": "Single points in VASP, without spin, on the r²SCAN structures from the kick of 88.7 eV, each less the perfect cell's energy in the same method. They show how far the methods agree on the energies behind the threshold, and aren't thresholds themselves.", "potential_energy_of_its_highest_frame": {"r²SCAN": {"eV": 64.79}, "PBEsol": {"eV": 60.22, "percent_over_r²SCAN": -7.1}, "RPBE": {"eV": 61.96, "percent_over_r²SCAN": -4.4}, "HSE06": {"eV": 64.17, "percent_over_r²SCAN": -1.0}, "with_other_settings": {"r²SCAN on four k-points": {"eV": 64.79, "percent_over_r²SCAN": 0.0}, "r²SCAN at 900 eV, with the PAW files Al_GW, N_h_GW": {"eV": 64.92, "percent_over_r²SCAN": 0.2}}, "the_methods_agree_on_its_sign": true}, "energy_stored_in_the_relaxed_damage": {"r²SCAN": {"eV": 7.54}, "PBEsol": {"eV": 7.21, "percent_over_r²SCAN": -4.4}, "RPBE": {"eV": 7.4, "percent_over_r²SCAN": -1.9}, "HSE06": {"eV": 7.45, "percent_over_r²SCAN": -1.2}, "with_other_settings": {"r²SCAN on four k-points": {"eV": 7.54, "percent_over_r²SCAN": 0.0}, "r²SCAN at 900 eV, with the PAW files Al_GW, N_h_GW": {"eV": 7.57, "percent_over_r²SCAN": 0.4}}, "the_methods_agree_on_its_sign": true}, "spin": "In r²SCAN, a start from parallel moments on the atoms around the damage finds no lower state with spin."}, "projectiles_from_r²SCAN's_threshold_for_any_damage": {"about": "The least energy with which each could hand a free atom of this element 84.8 eV, in one head-on collision. These aren't a real ion's thresholds: it loses energy on its way in and pushes on several atoms at once, but in a compound can hand on more by way of another element's atom.", "ions_eV": {"H": 611.0, "He": 188.0, "B": 104.0, "F": 87.4, "Ar": 88.1, "As": 109.0, "Xe": 150.0}, "electron_keV": 641.0}, "structures": {"about": "Lengths are in Å, positions are Cartesian, and atoms are counted from 0.", "primitive_cell": {"symbols": ["Al", "Al", "N", "N"], "cell": [[3.1032, 0.0, 0.0], [-1.5516, 2.6875, 0.0], [0.0, 0.0, 4.9755]], "positions": [[0.0, 1.7916, 4.9638], [1.5516, 0.8958, 2.4761], [0.0, 1.7916, 1.8864], [1.5516, 0.8958, 4.3742]]}, "struck_atom_of_the_primitive_cell": 0, "supercell_in_primitive_vectors": [[3, 3, -2], [-3, -3, -2], [1, 5, 0]], "struck_atom_of_the_supercell": {"number": 0, "starts_at": [-3.103, -3.583, -4.987]}, "supercell_after_the_kick_of_88.7_eV": {"symbols": ["Al", "Al", "N", "N", "Al", "Al", "N", "N", "Al", "Al", "N", "N", "Al", "Al", "N", "N", "Al", "Al", "N", "N", "Al", "Al", "N", "N", "Al", "Al", "N", "N", "Al", "Al", "N", "N", "Al", "Al", "N", "N", "Al", "Al", "N", "N", "Al", "Al", "N", "N", "Al", "Al", "N", "N", "Al", "Al", "N", "N", "Al", "Al", "N", "N", "Al", "Al", "N", "N", "Al", "Al", "N", "N", "Al", "Al", "N", "N", "Al", "Al", "N", "N", "Al", "Al", "N", "N", "Al", "Al", "N", "N", "Al", "Al", "N", "N", "Al", "Al", "N", "N", "Al", "Al", "N", "N", "Al", "Al", "N", "N", "Al", "Al", "N", "N", "Al", "Al", "N", "N", "Al", "Al", "N", "N", "Al", "Al", "N", "N", "Al", "Al", "N", "N", "Al", "Al", "N", "N", "Al", "Al", "N", "N", "Al", "Al", "N", "N", "Al", "Al", "N", "N", "Al", "Al", "N", "N", "Al", "Al", "N", "N", "Al", "Al", "N", "N", "Al", "Al", "N", "N", "Al", "Al", "N", "N", "Al", "Al", "N", "N", "Al", "Al", "N", "N", "Al", "Al", "N", "N", "Al", "Al", "N", "N", "Al", "Al", "N", "N", "Al", "Al", "N", "N", "Al", "Al", "N", "N", "Al", "Al", "N", "N", "Al", "Al", "N", "N", "Al", "Al", "N", "N"], "cell": [[4.6548, 8.0624, -9.9511], [-4.6548, -8.0624, -9.9511], [-4.6548, 13.4373, 0.0]], "positions": [[-4.74, -0.82, -5.1], [-1.55, -4.48, -7.4], [-3.11, -3.58, -8.01], [-1.43, -4.55, -5.6], [-3.0, -1.88, -3.6], [-3.08, -1.81, -7.36], [-4.64, -0.9, -8.03], [-3.08, -1.58, -5.47], [-6.22, 1.81, -4.99], [-4.65, 0.91, -7.5], [-6.2, 1.8, -8.08], [-4.68, 0.96, -5.6], [-7.75, 4.47, -4.99], [-6.21, 3.59, -7.48], [-7.77, 4.46, -8.09], [-6.21, 3.58, -5.58], [-1.54, -0.88, -9.95], [0.0, -1.78, -12.44], [-1.55, -0.89, -13.03], [0.01, -1.79, -10.55], [-1.41, -0.78, -5.14], [0.02, -1.8, -7.51], [-1.55, -0.89, -8.04], [0.06, -1.79, -5.62], [-1.6, -0.95, -0.05], [0.0, -1.8, -2.53], [-1.48, -0.88, -3.22], [-0.02, -1.8, -0.63], [-3.09, 1.8, -9.97], [-1.52, 0.91, -12.47], [-3.08, 1.81, -13.04], [-1.52, 0.92, -10.56], [-3.1, 1.79, -4.99], [-1.54, 0.93, -7.51], [-3.1, 1.81, -8.08], [-1.51, 0.99, -5.63], [-3.1, 1.78, -0.02], [-1.55, 0.86, -2.52], [-3.11, 1.77, -3.09], [-1.56, 0.86, -0.61], [-4.66, 4.48, -4.98], [-3.12, 3.59, -7.44], [-4.66, 4.48, -8.07], [-3.11, 3.58, -5.56], [-4.65, 4.47, -0.02], [-3.1, 3.57, -2.49], [-4.65, 4.47, -3.08], [-3.09, 3.57, -0.59], [-6.2, 7.2, -5.0], [-4.66, 6.28, -7.46], [-6.2, 7.16, -8.09], [-4.64, 6.24, -5.57], [0.02, 1.86, -10.01], [1.56, 0.9, -12.48], [0.02, 1.72, -13.17], [1.55, 0.92, -10.58], [0.02, 1.83, -4.97], [1.55, 0.9, -7.48], [0.01, 1.82, -8.09], [1.55, 0.9, -5.58], [-0.01, 1.78, 0.01], [1.54, 0.89, -2.49], [0.0, 1.79, -3.08], [1.55, 0.89, -0.59], [-0.03, 1.62, 4.81], [1.57, 0.88, 2.44], [-0.01, 1.79, 1.92], [1.58, 0.85, 4.33], [-1.58, 4.45, -9.86], [0.12, 3.53, -13.55], [-1.49, 4.52, -13.1], [0.04, 3.71, -10.4], [-1.56, 4.48, -4.96], [-0.01, 3.58, -7.44], [-1.57, 4.5, -8.0], [0.0, 3.6, -5.55], [-1.54, 4.46, 0.01], [0.0, 3.58, -2.48], [-1.55, 4.48, -3.07], [0.01, 3.57, -0.58], [-3.08, 7.15, -9.98], [-1.65, 6.33, -12.6], [-3.17, 7.2, -13.09], [-1.45, 6.21, -10.66], [-3.12, 7.18, -4.97], [-1.57, 6.28, -7.41], [-3.09, 7.16, -8.09], [-1.56, 6.28, -5.53], [-3.1, 7.17, -0.02], [-1.55, 6.27, -2.48], [-3.11, 7.17, -3.07], [-1.54, 6.26, -0.57], [-4.65, 9.85, -9.96], [-3.11, 8.98, -12.45], [-4.66, 9.87, -13.03], [-3.09, 8.94, -10.56], [-4.68, 9.83, -5.0], [-3.11, 8.96, -7.46], [-4.65, 9.85, -8.09], [-3.07, 8.96, -5.57], [-4.63, 9.85, -0.01], [-3.11, 8.97, -2.5], [-4.67, 9.86, -3.08], [-3.09, 8.96, -0.6], [1.68, 4.41, -9.72], [3.07, 3.6, -12.44], [1.48, 4.52, -12.85], [3.13, 3.57, -10.52], [1.55, 4.48, -4.97], [3.15, 3.56, -7.4], [1.59, 4.46, -7.9], [3.12, 3.58, -5.53], [1.56, 4.48, 0.04], [3.09, 3.59, -2.49], [1.55, 4.48, -3.07], [3.1, 3.58, -0.6], [0.01, 7.21, -9.86], [0.32, 5.19, -11.55], [0.0, 7.09, -13.1], [1.46, 6.17, -10.39], [-0.01, 7.17, -4.96], [1.55, 6.28, -7.44], [-0.02, 7.17, -8.0], [1.53, 6.26, -5.55], [0.02, 7.16, 0.01], [1.55, 6.27, -2.48], [0.0, 7.17, -3.07], [1.57, 6.27, -0.58], [-1.55, 9.86, -9.96], [0.02, 8.91, -12.45], [-1.54, 9.83, -13.04], [0.0, 8.94, -10.55], [-1.55, 9.86, -4.98], [-0.01, 8.97, -7.44], [-1.55, 9.86, -8.07], [0.0, 8.96, -5.56], [-1.54, 9.86, -0.02], [0.01, 8.96, -2.49], [-1.54, 9.86, -3.08], [0.02, 8.96, -0.59], [-3.1, 12.56, -9.98], [-1.54, 11.63, -12.45], [-3.09, 12.53, -13.04], [-1.55, 11.64, -10.56], [-3.09, 12.54, -4.99], [-1.56, 11.65, -7.48], [-3.09, 12.56, -8.09], [-1.55, 11.65, -5.58], [-3.12, 12.53, -0.03], [-1.54, 11.65, -2.5], [-3.09, 12.54, -3.09], [-1.55, 11.65, -0.61], [3.08, 7.13, -4.97], [4.65, 6.27, -7.48], [3.09, 7.14, -8.09], [4.65, 6.27, -5.58], [1.55, 9.85, -4.99], [3.08, 8.93, -7.51], [1.54, 9.84, -8.08], [3.04, 8.88, -5.63], [-0.03, 12.54, -4.99], [1.54, 11.63, -7.5], [0.0, 12.54, -8.08], [1.48, 11.64, -5.6], [0.0, 12.54, -0.01], [1.61, 11.65, -2.5], [0.03, 12.54, -3.09], [1.57, 11.66, -0.6], [-1.54, 15.21, -9.96], [-0.01, 14.34, -12.45], [-1.56, 15.24, -13.04], [0.01, 14.32, -10.55], [-1.56, 15.22, -4.97], [-0.01, 14.32, -7.49], [-1.55, 15.23, -8.06], [-0.02, 14.33, -5.59], [-1.54, 15.23, -0.01], [-0.03, 14.33, -2.5], [-1.57, 15.23, -3.08], [0.03, 14.33, -0.61], [3.0, 12.57, -5.11], [4.68, 11.64, -7.35], [3.11, 12.53, -8.02], [4.48, 11.52, -5.47], [1.5, 15.26, -5.04], [3.09, 14.34, -7.52], [1.54, 15.24, -8.07], [3.05, 14.37, -5.62], [0.0, 17.93, -4.97], [1.56, 17.03, -7.49], [0.0, 17.92, -8.06], [1.54, 17.04, -5.59]]}}, "run_times": ["r²SCAN relaxation of the crystal's own cell in VASP (4 atoms): 152 s on 16 vCPUs (AMD EPYC).", "r²SCAN relaxation in VASP (192 atoms): 299 s on 32 vCPUs (Intel Xeon).", "a leg of a r²SCAN trajectory in VASP, 27 runs (192 atoms): 309 to 3,714 s each on 32 vCPUs (AMD EPYC, Intel Xeon).", "r²SCAN relaxation after a trajectory, in VASP (192 atoms): 608 s on 32 vCPUs (Intel Xeon).", "single points in VASP (r²SCAN, PBEsol, RPBE), 3 runs (192 atoms): 151 to 213 s each on 32 vCPUs (AMD EPYC).", "single point in VASP (r²SCAN), 7 runs (192 atoms): 207 to 462 s each on 32 vCPUs (AMD EPYC, Intel Xeon).", "single points in VASP (r²SCAN, HSE06), 3 runs (192 atoms): 705 to 833 s each on 32 vCPUs (AMD EPYC, Intel Xeon).", "r²SCAN single point in VASP, with Bader's charges by critic2 (192 atoms): 220 s on 32 vCPUs (AMD EPYC)."]}